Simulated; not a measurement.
{"formula": "Mg2TiRh4Sn", "space_group": "P4/mmm", "property": "electric field gradients and quadrupole couplings", "method": {"name": "r²SCAN", "program": "dft", "known_error": "In our tests on 74 crystals, 83 quadrupole couplings of various elements lay typically 10% from the measured ones, and within 25% four times in five, though small ones can be far off."}, "notes": ["The gradients are for atoms at rest. Vzz is the tensor's principal value of largest size. A coupling is the size of eQVzz/h, for the isotope's tabulated quadrupole moment Q (Stone, IAEA, INDC(NDS)-0833, 2021). A site's number counts its element's sites in the structure's order.", "Spin–orbit coupling is left out, which can move the gradients at and beside Sn. In our tests it moved some heavy elements' by next to nothing, and Bi's in Bi₂Se₃ by over half."], "caution": "Some of these results are doubtful; see the notes after them.", "values": {"sites": {"Mg1": {"Vzz_1e21_V_per_m2": -0.5, "asymmetry": 0.0, "isotope": "25Mg", "quadrupole_coupling_size_MHz": 2.42, "highest_NQR_line_MHz": 0.727}, "Mg2": {"Vzz_1e21_V_per_m2": 0.74, "asymmetry": 0.0, "isotope": "25Mg", "quadrupole_coupling_size_MHz": 3.55, "highest_NQR_line_MHz": 1.07}, "Ti": {"Vzz_1e21_V_per_m2": 0.45, "asymmetry": 0.0, "Vzz_axis": "along c", "isotope": "49Ti", "quadrupole_coupling_size_MHz": 2.67, "highest_NQR_line_MHz": 0.573}, "Rh": {"Vzz_1e21_V_per_m2": 2.68, "asymmetry": 0.96}, "Sn": {"Vzz_1e21_V_per_m2": null}}}, "structure": {"cell": {"a": 4.359, "c": 6.314}, "sites": [["Mg", "1a", 0, 0, 0], ["Mg", "1d", 0.5, 0.5, 0.5], ["Ti", "1b", 0, 0, 0.5], ["Rh", "4i", 0, 0.5, 0.2571], ["Sn", "1c", 0.5, 0.5, 0]], "relaxed_in": "r²SCAN", "starting_structure": "a calculated one from the Open Quantum Materials Database"}, "ground_state": {"method": "r²SCAN", "program": "dft", "energy_above_hull_meV_per_atom": 3, "magnetic_order": "none"}, "notes_on_the_results": {"notes": ["In 10²¹ V/m², Vzz comes out as +0.13 (asymmetry 0.00) at Sn. That isn't given as a value, since it changes much with the k-points.", "At Mg1, Mg2 and Rh, a coarser mesh of k-points may change the gradient by up to a quarter, or by 0.04 × 10²¹ V/m² where it is small.", "Where the asymmetry is near 1, Vzz's sign and axis say little."]}, "run_times": {"this_property": ["r²SCAN single point with electric field gradients (8 atoms, 3,042 k-points): 10 s on 16 vCPUs (AMD EPYC).", "r²SCAN single point with electric field gradients (8 atoms, 1,536 k-points): 26 s on 4 vCPUs (AMD EPYC).", "Together these used 4.4 vCPU-minutes."]}}